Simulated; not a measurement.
{"step": "HCOOH* → HCOO* + H*", "covered_by": "PF3*, 3 in the cell, or 2.9 a nm²", "face": "Ru(0001)", "about": "Part of a network of reactions for the thermal atomic layer deposition of Ru on itself. The slab was cut from the crystal at rev-vdW-DF2's lattice (a = 2.711, c = 4.276 Å), and is 6.4 Å thick, with its lowest 50% of atoms held. In rev-vdW-DF2's tests of this slab with Cl, CO and an adatom, a finer k-mesh than the energies' moved an energy of adsorption by up to 0.01 eV (0.5%), a wider cell (where the site was the same) by 0.01 eV (0.6%), and more held layers by 0.07 eV (3.3%), where the percentages are of those energies' mean size.", "method": "Plane-wave PAW DFT in our DFT code. rev-vdW-DF2 made the structures and vibrations, from starts that learned potentials proposed, and r²SCAN+rVV10, optB88-vdW and RPBE are single points on those structures. optB88-vdW is close kin to rev-vdW-DF2, so their agreement shows little. RPBE has no dispersion, so it binds large fragments too weakly, to the slab and to each other. A star marks what is adsorbed. Energies are electronic, with no zero-point energy unless they say so. PET-MAD ran with D3 dispersion. The slab is Ru64, with its lowest 32 atoms held, in a cell of 1.02 nm² by 25 Å, with a dipole correction. Its k-mesh is 2×2 shifted for structures and 3×3 shifted for energies, which are extrapolated from a Gaussian smearing of 0.2 eV. Each energy had a search for lower electronic states. rev-vdW-DF2's also tested for a magnet, and the other methods have spin only where it found one. In a bond or a structure the slab's atoms are marked (s) and the layer's (l), and z is from the slab's highest atom under the layer alone. Atoms count as bonded within 1.22 times the sum of their covalent radii plus 0.1 Å, and hollows of different stacking aren't told apart. Wavenumbers are with the slab held still, so by the reduced mass the stretch of a bond to one of its atoms is too low, by up to about half where that atom is much the lighter. The layer is held still too, so the stretch of a heavy atom's bond to one of its light atoms can be several times too low. The layer's copies are spectators, and whatever the equation names is added to them. Every structure has that same count, which stay whole on the slab but are arranged anew, and its energy is taken against the layer alone, as its own search arranged it, which needn't be the lowest way. What is added can squeeze the spectators into the rest of a small cell, which can cost more than on a wide face at this coverage. Only a metal atom that is added, bare or in a complex, may bond to spectators, and not if one of its ligands is their like. Any other bond to one counts as another species, and so as another step. Whether such a layer would form, or last at a process's temperature, isn't tested here. Each reactant and product is at its lowest found, in a cell of its own with the whole layer.", "the_layer_alone_in_rev-vdW-DF2": {"copies_by_their_bonds": {"P to 1 Ru": 3}}, "search": "The learned potential PET-MAD began 18 scans and 40 guesses with the bonds half made, tried tops in 112 further arrangements of the spectators, and refined the lowest. DFT tried 3 of its lowest paths, and a lower one may exist. Moves between sites, of the spectators too, are taken to be faster than the step.", "known_errors": ["Against 15 barriers of small molecules on Ru, Rh, Ir and NiAl, derived from measurements (three are those of functionals that match molecular beams, one of them RPBE), the mean absolute error was 0.41 eV (46% of the mean size) in rev-vdW-DF2, 0.50 (55%) in r²SCAN+rVV10, 0.35 (39%) in optB88-vdW and 0.16 (18%) in RPBE. On average rev-vdW-DF2 put the 7 from the gas 0.56 eV (77%) too low, the 5 splittings on the surface 0.29 eV (31%) too low and the 3 recombinations 0.28 eV (22%) too high. In rev-vdW-DF2, 29 differences between them of over 0.2 eV (0.87 on average) were 58% off, and 86% had the right sign. So rev-vdW-DF2 missed our pass mark (0.2 eV and 25%, with differences under 50% off and 85% right in sign). RPBE met it. Trends between faces are barely tested. No measured case had a halogen, a precursor or a large ligand, or was on Mo or a silicide.", "That check is of clean faces. Among spectators only two values were checked, water's binding among O on Ru and CO's barrier to burning among O on Rh (with 0.44 of a layer, against the measured 0.5), and the mean absolute error was 0.18 eV (20% of the mean size) in rev-vdW-DF2, 0.33 (37%) in r²SCAN+rVV10, 0.18 (21%) in optB88-vdW and 0.27 (30%) in RPBE. These are too few for a pass.", "A lower arrangement may exist. A fragment that is no step's reactant has seldom had such a start.", "Of 161 random states and tops on covered faces, a search twice as long from another seed found one lower by over 0.1 eV for 29 (18%), by 1.12 eV at most, and only a higher one for 25. It found one for 1 of the 2 that had none.", "In 14 random cases with no spin in the narrower cells, VASP's r²SCAN+rVV10 gave the saddles' heights over their two ends within 0.008 eV of this program's on average (1.0% of their mean size), and 0.04 eV at worst."], "outcome": "The top is a saddle that was converged on DFT's forces, with a negative curvature along its mode. DFT relaxations from its two sides gave the structures before and after it. Those could stop at 0.05 eV/Å, so either may be a shelf and no true minimum.", "top_above_the_reactants_eV": {"covered": {"rev-vdW-DF2": 0.36, "r²SCAN+rVV10": 0.36, "optB88-vdW": 0.37, "RPBE": 0.46, "range": "0.10 eV, 26% of their mean size (0.01 eV without RPBE)"}, "clean": {"rev-vdW-DF2": 0.31, "r²SCAN+rVV10": 0.32, "optB88-vdW": 0.33, "RPBE": 0.39}}, "top_above_the_free_molecule_eV": {"covered": {"rev-vdW-DF2": -0.6, "r²SCAN+rVV10": -0.78, "optB88-vdW": -0.64, "RPBE": 0.26, "range": "1.04 eV, 182% of their mean size (0.18 eV without RPBE)", "signs": "differ, but only by RPBE's"}, "clean": {"rev-vdW-DF2": -0.53, "r²SCAN+rVV10": -0.7, "optB88-vdW": -0.54, "RPBE": 0.2}}, "top_above_the_products_eV": {"covered": {"rev-vdW-DF2": 1.35, "r²SCAN+rVV10": 1.48, "optB88-vdW": 1.35, "RPBE": 1.21, "range": "0.27 eV, 20% of their mean size (0.13 eV without RPBE)"}, "clean": {"rev-vdW-DF2": 1.39, "r²SCAN+rVV10": 1.55, "optB88-vdW": 1.39, "RPBE": 1.24}}, "reaction_energy_eV": {"covered": {"rev-vdW-DF2": -0.99, "r²SCAN+rVV10": -1.13, "optB88-vdW": -0.97, "RPBE": -0.75, "range": "0.38 eV, 40% of their mean size (0.16 eV without RPBE)", "signs": "agree"}, "clean": {"rev-vdW-DF2": -1.07, "r²SCAN+rVV10": -1.23, "optB88-vdW": -1.06, "RPBE": -0.86}}, "rise_of_the_top_from_the_clean_face_eV": {"rev-vdW-DF2": -0.07, "r²SCAN+rVV10": -0.08, "optB88-vdW": -0.11, "RPBE": 0.06, "range": "0.17 eV, of values near zero (0.04 eV without RPBE)", "signs": "differ, but only by RPBE's"}, "rates": {"about": "By transition-state theory, at kT/h over the highest in free energy of the top and the two sides, with no tunnelling, diffusion or count of equivalent paths. Where two fragments meet, a constant is per site, and is to be multiplied by both coverages. The adsorbate's atoms vibrate harmonically on a rigid slab, with imaginary modes and those under 50 cm⁻¹ raised to that, which understates the entropy of what is loosely bound. They leave out the layer's own vibrations and the entropy of its arrangements.", "°C": [200, 300, 400], "forward": {"rev-vdW-DF2_zero_point_change_to_the_top_eV": -0.2, "rev-vdW-DF2_prefactor_over_the_top_at_300_°C_per_s": "7.3e+12", "log10_rate_constant_per_s": {"rev-vdW-DF2": [11.1, 11.5, 11.8], "r²SCAN+rVV10": [11.1, 11.5, 11.8], "optB88-vdW": [10.9, 11.3, 11.6], "RPBE": [10.0, 10.6, 11.0], "range": [1.1, 0.9, 0.8], "range_without_RPBE": [0.2, 0.2, 0.2]}}, "backward": {"rev-vdW-DF2_zero_point_change_to_the_top_eV": -0.09, "rev-vdW-DF2_prefactor_over_the_top_at_300_°C_per_s": "4.4e+13", "log10_rate_constant_per_s": {"rev-vdW-DF2": [0.2, 2.6, 4.3], "r²SCAN+rVV10": [-1.3, 1.4, 3.3], "optB88-vdW": [0.2, 2.6, 4.3], "RPBE": [1.7, 3.8, 5.4], "range": [3.0, 2.4, 2.1], "range_without_RPBE": [1.5, 1.2, 1.0]}}, "from_the_gas": {"about": "Of an ideal gas that is trapped at every collision, and then either leaves or takes this step, on 15 sites a nm². It assumes a free way to where the path begins, which may be a ready hole in the layer, so the real chance may be orders of magnitude lower.", "collisions_per_site_and_s_at_10_Pa": [12000.0, 11000.0, 10000.0], "log10_chance_per_collision_if_the_way_in_is_free": {"rev-vdW-DF2": [0.0, 0.0, 0.0], "r²SCAN+rVV10": [0.0, 0.0, 0.0], "optB88-vdW": [0.0, 0.0, 0.0], "RPBE": [-5.0, -4.6, -4.4], "range": [5.0, 4.6, 4.4], "range_without_RPBE": [0.0, 0.0, 0.0]}}}, "in_rev-vdW-DF2": {"apart": {"HCOOH*": "O to 1 Ru", "H*": "H to 3 Ru", "HCOO*": "O to 1 Ru (×2)"}, "along_the_path": {"before": {"eV_against_the_top_on_the_structures_mesh": -0.35, "parting_O4–H5_Å": 1.02, "bonded": "O to 1 Ru"}, "top": {"eV_against_the_top_on_the_structures_mesh": 0.0, "parting_O4–H5_Å": 1.43, "bonded": "O to 1 Ru; H to 2 Ru"}, "after": {"eV_against_the_top_on_the_structures_mesh": -1.25, "parting_O4–H5_Å": 3.36, "bonded": "O to 1 Ru (×2); H to 3 Ru"}}, "at_the_top": {"bonds_to_the_slab_Å": {"O1–Ru(s)": [2.1], "H5–Ru(s)": [1.92, 1.95]}, "own_bonds_Å": {"O1–C2": 1.27, "C2–H3": 1.11, "C2–O4": 1.26}, "bader_charge_e": -0.4, "bader_charges_e": {"O1": -1.11, "C2": 1.58, "H3": 0.1, "O4": -1.06, "H5": 0.1}, "work_function_eV": {"the_layer_alone": 5.68, "with_it": 5.43}, "wavenumbers_cm-1": "859i 56 78 112 233 300 335 564 744 826 968 1289 1315 1510 2942", "to_the_nearest_spectators_Å": ["C2–F(l) 3.17", "O1–F(l) 3.30", "O4–P(l) 3.69"], "structure_Å": "O1 0.00 0.00 2.02; C2 -0.90 0.30 2.86; H3 -0.65 0.12 3.93; O4 -2.05 0.79 2.63; H5 -2.09 1.24 1.27; Ru(s) -0.16 0.10 -0.06; Ru(s) -1.56 2.48 -0.09; Ru(s) -2.89 0.11 -0.10; F(l) -0.01 3.34 2.96; F(l) -0.50 -3.13 2.93; P(l) -5.65 0.13 2.21"}}, "doubts": ["The barrier to getting through the layer from the gas has no estimate here, and may be what limits this step."], "run_times": ["a search for a fragment's layers with the learned potential PET-MAD (96 atoms): 1,696 s on 16 vCPUs (AMD EPYC).", "anneals by molecular dynamics, and relaxations with a learned potential, and not DFT (76 atoms): 89 s on one shared H100.", "relaxations with a learned potential, and not DFT (76 atoms): 2 s on one shared H100.", "rev-vdW-DF2 relaxation of a slab in our DFT code, 4 runs (76 atoms): 71 to 138 s each on 16 vCPUs (AMD EPYC).", "rev-vdW-DF2 single point on a slab in our DFT code, with a search for lower electronic states, 4 runs (76 to 81 atoms): 37 to 569 s each on 16 vCPUs (AMD EPYC, Intel Xeon).", "a search for a fragment's poses with the learned potential PET-MAD (69 atoms): 489 s on 16 vCPUs (AMD EPYC).", "a search for a step's saddles with the learned potential PET-MAD, 2 runs (69 to 81 atoms): 1,134 to 1,304 s each on 16 vCPUs (AMD EPYC, Intel Xeon).", "a search for a fragment's poses among spectators with the learned potential PET-MAD (81 atoms): 354 s on 16 vCPUs (AMD EPYC).", "rev-vdW-DF2 search for a saddle and its ends in our DFT code, with the learned potential PET-MAD choosing the steps (81 atoms): 1,620 s on 16 vCPUs (AMD EPYC).", "r²SCAN+rVV10 single point on a slab in our DFT code, with a search for lower electronic states, 2 runs (76 to 81 atoms): 163 to 176 s each on 16 vCPUs (AMD EPYC).", "optB88-vdW single point on a slab in our DFT code, with a search for lower electronic states, 2 runs (76 to 81 atoms): 54 to 143 s each on 16 vCPUs (AMD EPYC, Intel Xeon).", "RPBE single point on a slab in our DFT code, with a search for lower electronic states, 2 runs (76 to 81 atoms): 43 to 72 s each on 16 vCPUs (AMD EPYC).", "rev-vdW-DF2 force constants of an adsorbate by finite differences in our DFT code (81 atoms): 463 s on 16 vCPUs (AMD EPYC)."]}